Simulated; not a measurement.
{"formula": "CH5NTeZn", "space_group": "Pbca", "property": "band gap under pressure", "method": {"name": "r²SCAN+rVV10, from cells of slightly less and more volume with the shape and atoms relaxed, at 0 K", "program": "dft", "known_error": "In our tests of r²SCAN on nine mostly stiff crystals without moments, the gap's dE/d ln V was on average 1.0 eV from the measured one and its dE/dP 7 meV per GPa, though a soft crystal's error per GPa can be many times that."}, "notes": ["Its molecules, chains or layers are only weakly bound to one another, so the modulus, and any slope per GPa, is rough.", "The slopes leave out spin–orbit coupling, which can change them.", "The remaining notes are on the crystal's structure and ground state.", "The gap in r²SCAN+rVV10 is typically 20 to 30% too narrow, by our tests.", "With spin–orbit coupling a gap in r²SCAN+rVV10 is usually too narrow, so it needn't be nearer the real one than the gap without."], "caution": "The crystal's structure or ground state is in some doubt; see the notes after the results.", "values": {"gap_slope_with_pressure_meV_per_GPa": 217, "gap_slope_with_log_volume_eV": -3.14, "least_direct_gap_slope_with_log_volume_eV": -3.17, "hydrostatic_bulk_modulus_GPa": 14.5}, "structure": {"cell": {"a": 6.923, "b": 17.571, "c": 7.19}, "sites": [["N", "8c", 0.1223, 0.1164, 0.0742], ["H", "8c", -0.0188, 0.1148, 0.0323], ["H", "8c", 0.1433, 0.5428, 0.1186], ["H", "8c", 0.1284, -0.0005, 0.1594], ["H", "8c", 0.1199, 0.1365, 0.2079], ["H", "8c", 0.2084, 0.0184, 0.9294], ["Zn", "8c", 0.2478, 0.7006, 0.9123], ["C", "8c", 0.2071, 0.0398, 0.0715], ["Te", "8c", 0.1257, 0.174, 0.5717]], "relaxed_in": "r²SCAN+rVV10", "starting_structure": "a measured one from the Crystallography Open Database"}, "ground_state": {"method": "r²SCAN+rVV10", "program": "dft", "energy_above_hull_meV_per_atom": 36, "band_gap_eV": 3.32, "band_gap_with_spin_orbit_eV": 3.12, "magnetic_order": "none"}, "notes_on_the_results": {"notes": ["With 2% less and more volume (steps of 0.02 in ln V), and the shape and atoms relaxed, the pressure changes by +0.33 and −0.25 GPa, which is a bulk modulus of 14.5 GPa. Each 1% of volume changes a by 0.17%, b by 0.70% and c by 0.14%.", "The r²SCAN+rVV10 gap changes by +65 meV when squeezed and by −60 meV when stretched, so dE/d ln V is −3.14 eV and dE/dP is 216.9 meV per GPa.", "The least direct gap changes by +66 meV when squeezed and by −61 meV when stretched, so its dE/d ln V is −3.17 eV and its dE/dP is 219.0 meV per GPa.", "The remaining notes are on the crystal's structure and ground state.", "The crystal's relaxation moved far from the starting structure.", "Its volume ends 7% smaller and its cell's b ends 7% shorter than in the measured structure from which it began. The calculation leaves out thermal and zero-point expansion.", "The ground state's band edges weren't searched for again with spin–orbit coupling, so its gap with that may be too wide."]}, "run_times": {"this_property": ["r²SCAN+rVV10 relaxation in a fixed cell, 8 runs (72 atoms, 60 k-points): from 29 s (1 step) to 2.2 min (3 steps) on 16 vCPUs, summing to 10 min.", "r²SCAN+rVV10 single point with band energies, 3 runs (72 atoms, 12 k-points): from 17 s (bands at 25 k-points) to 23 s (bands at 32 k-points) on 16 vCPUs, summing to 61 s.", "Together these used 2.9 vCPU-hours."]}}